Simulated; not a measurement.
{"subject": "Diffusion of one Mg adatom at a B step (with a triangular microfacet) of Mg(0001)", "series": ["Adatoms at a B step (with a triangular microfacet) of Mg(0001), in which the adatom changes", "Mg adatoms at a B step (with a triangular microfacet) of metals' close-packed faces, in which the substrate's metal changes", "Metals' own adatoms at a B step (with a triangular microfacet) of metals' close-packed faces, in which the metal changes"], "substrate": "The cell has Mg₁₀₈ and one adatom, in 9.53 × 22.60 Å at 90°, and is 26.6 Å high. It was cut from the hcp crystal (a = 3.177 Å in r²SCAN+rVV10, and r²SCAN+rVV10's c/a of 1.618), with close-packed rows along x, and its lowest 54 atoms are held. The slab is the vicinal (1 0 -1 8) face, whose straight steps have no kinks and lie only four or five rows apart. The clean slab was relaxed in each semilocal method, also from one random shake, which found nothing lower by over 0.02 eV. No other reconstruction was tried, whatever the real face does.", "method": {"r²SCAN+rVV10": "Plane-wave PAW in the DFT code, with a cutoff of 450 eV (the middle of a smooth one), 4 × 2 k-points shifted off Γ, Gaussian smearing of 0.15 eV extrapolated to zero, and a dipole correction. Sites and saddles were run without spin, unless a test of each found a lower magnetic state. Each site and saddle is converged to 0.03 eV/Å on DFT's own forces, and each saddle's DFT curvature along its path is negative or nearly zero, unless a doubt says otherwise. Forces had an SCF tolerance of 1e-6 eV an atom, which is looser than the default. Each energy had the default, and the program's search for lower electronic states.", "PBEsol": "Converged in the same way at its own lattice constant (-0.0%), with a cutoff of 420 eV. Its points began at r²SCAN+rVV10's, and it had no search of its own for other sites or paths.", "RPBE": "Converged in the same way at its own lattice constant (+1.7%), with a cutoff of 420 eV. Its points began at r²SCAN+rVV10's, and it had no search of its own for other sites or paths.", "search": "The learned potential PET-MAD-S v1.6.0, corrected to this case's 41 r²SCAN+rVV10 points, proposed the structures. From 23 unlike places it found 4 sites and traced 3 paths between sites, and 1 exchange with one surface atom, of which DFT followed the lowest if it came within about 0.6 eV of the hops. Every energy here is DFT's, but which sites a saddle joins, and the stability of each point in other directions, rest on that corrected potential.", "left_out": "The energies have no zero-point or thermal part, and no spin–orbit coupling. The cell is neutral, and the surface has no defects but those named."}, "known_errors": ["Against 5 measured barriers along steps, r²SCAN+rVV10's median error is 35% (0.27 eV), and against 10 measured Ehrlich–Schwoebel barriers it is 0.15 eV (120% of their mean size), with 0.68 eV the worst. PBEsol's are 39% and 136%, and RPBE's 30% and 98%. Always guessing the median measured value would err by 18% and 0.05 eV (44%), so both miss our marks. It was noticed afterwards that one measured descent probably counts from a trap at the step's brink. Counted so, r²SCAN+rVV10's median error falls to 0.10 eV (85%), which still misses. Real steps have kinks, at which descent can be easier. On flat faces, mostly of metals, r²SCAN+rVV10's barriers have a median error of 26% against 87 measurements, which misses our mark of 20%.", "Against 26 measured adsorption energies of metal atoms, nearly all on metals, r²SCAN+rVV10's median error is 26% (0.53 eV; always guessing the measured median gives 15%), and it binds too strongly in 21. That misses our mark of 10%.", "A harder search from other starts, begun on another potential, was made for 7 random cases of this sort (1 slower one had not ended, and may do worse). It changed none of 27 barriers by over 0.03 eV, and 1 more had a value in only one of the searches. Rearranged structures are only met by chance, and it met one over 0.1 eV below the usual search's lowest in none of those cases.", "In 4 random cases at steps, one more layer with a finer k-mesh and more vacuum changed barriers by a mean of 0.02 eV (4% of their mean size) and at most 0.05 eV, and adsorption energies by a mean of 0.01 eV (1% or less of their mean size) and at most 0.01 eV. It changed one case's Ehrlich–Schwoebel barriers by more, from +0.09 to -0.06 eV by a hop, and from -0.07 to -0.16 by exchange. Wider terraces weren't tried. "], "meanings": "An adsorption energy is from the clean slab and the free atom, and is negative where the atom binds. The terrace's hop runs along the step, between the first and second rows behind the edge's own. A barrier for descending counts from the lowest site at the brink, or from the terrace's if the brink has none. An Ehrlich–Schwoebel barrier is the descent's saddle less that of the terrace's hop. In an exchange the adatom takes the place of an atom of the edge, and pushes it out to the step's foot. Exchange on the terrace and along the foot isn't covered, though on some (100) faces it is the terrace's easier move.", "energies_eV": {"barrier for hopping on the terrace": {"r²SCAN+rVV10": 0.011, "PBEsol": 0.011, "RPBE": 0.013}, "barrier for hopping along the step's foot": {"r²SCAN+rVV10": 0.148, "PBEsol": 0.145, "RPBE": 0.147}, "barrier for descending by a hop": {"r²SCAN+rVV10": 0.131, "PBEsol": 0.131, "RPBE": 0.059}, "Ehrlich–Schwoebel barrier, by a hop": {"r²SCAN+rVV10": 0.119, "PBEsol": 0.12, "RPBE": 0.046}, "barrier for descending by exchange": {"r²SCAN+rVV10": 0.004, "PBEsol": 0.006, "RPBE": 0.009}, "Ehrlich–Schwoebel barrier, by exchange": {"r²SCAN+rVV10": -0.007, "PBEsol": -0.005, "RPBE": -0.004}, "energy at the step's foot, from the terrace": {"r²SCAN+rVV10": -0.725, "PBEsol": -0.685, "RPBE": -0.622}, "adsorption energy at the step's foot": {"r²SCAN+rVV10": -1.531, "PBEsol": -1.467, "RPBE": -1.1}}, "agreement_between_methods": ["The barrier for hopping along the step's foot spans 0.003 eV among these 3 methods, or 2% of their mean size.", "The adsorption energy at the step's foot spans 0.431 eV among these 3 methods, or 32% of their mean size.", "Of descent by a hop and descent by exchange, descent by exchange is lower in r²SCAN+rVV10, PBEsol and RPBE.", "They agree on the sign of each energy that more than one of them gives."], "rates_per_second": {"about": "At 25, 100, 250 and 400 °C, for crossing one copy of that saddle from the site that its barrier counts from, by transition-state theory with no tunnelling or recrossing. Every method takes r²SCAN+rVV10's prefactors, which treat the adatom alone, on a held slab, as a quantum harmonic oscillator. The prefactors haven't been checked against measurements, and an error of 0.1 eV in a barrier changes a rate 49-fold at 25 °C and 5.6-fold at 400 °C.", "hopping on the terrace": {"prefactor": "1.6e12, 1.6e12, 1.6e12, 1.6e12 (from vibrations of 2.1, 2.2 and 4.3 THz at the site, and 2.8 and 4.4 THz across the saddle)", "note": "The barrier is under 3 kT from 25 °C in r²SCAN+rVV10, PBEsol and RPBE. The motion is then no longer by separate hops, and the rate is only a scale.", "r²SCAN+rVV10": "1.0e12, 1.1e12, 1.3e12, 1.3e12", "PBEsol": "1.0e12, 1.1e12, 1.3e12, 1.3e12", "RPBE": "9.7e11, 1.1e12, 1.2e12, 1.3e12", "fastest_over_slowest": "1.1, 1.1, 1, 1"}, "hopping along the step's foot": {"prefactor": "2.5e12, 2.5e12, 2.5e12, 2.5e12 (from vibrations of 2.8, 4.7 and 4.9 THz at the site, and 4.5 and 5.6 THz across the saddle)", "note": "The barrier is under 3 kT from 400 °C in r²SCAN+rVV10, PBEsol and RPBE. The motion is then no longer by separate hops, and the rate is only a scale.", "r²SCAN+rVV10": "8.0e9, 2.5e10, 9.5e10, 2.0e11", "PBEsol": "8.9e9, 2.8e10, 1.0e11, 2.1e11", "RPBE": "8.3e9, 2.6e10, 9.7e10, 2.0e11", "fastest_over_slowest": "1.1, 1.1, 1.1, 1.1"}, "descending by a hop": {"prefactor": "2.1e12, 2.1e12, 2.1e12, 2.1e12 (from vibrations of 2.1, 2.2 and 4.3 THz at the site, and 2.5 and 3.8 THz across the saddle)", "note": "The barrier is under 3 kT from 25 °C in RPBE, and from 250 °C in r²SCAN+rVV10 and PBEsol. The motion is then no longer by separate hops, and the rate is only a scale.", "r²SCAN+rVV10": "1.3e10, 3.5e10, 1.1e11, 2.2e11", "PBEsol": "1.3e10, 3.5e10, 1.1e11, 2.2e11", "RPBE": "2.1e11, 3.3e11, 5.6e11, 7.5e11", "fastest_over_slowest": "16, 9.4, 4.9, 3.5"}, "descending by exchange": {"prefactor": "1.6e12, 1.6e12, 1.6e12, 1.6e12 (assumed to be that for hopping on the terrace, so these rates may be tenfold off or more)", "note": "The barrier is under 3 kT from 25 °C in r²SCAN+rVV10, PBEsol and RPBE. The motion is then no longer by separate hops, and the rate is only a scale.", "r²SCAN+rVV10": "1.4e12, 1.4e12, 1.5e12, 1.5e12", "PBEsol": "1.3e12, 1.3e12, 1.4e12, 1.4e12", "RPBE": "1.1e12, 1.2e12, 1.3e12, 1.4e12", "fastest_over_slowest": "1.2, 1.2, 1.1, 1.1"}}, "sites_and_saddles_in_r²SCAN+rVV10": {"terrace site": {"nearest_neighbours_A": "1 Mg at 3.03, 2 Mg at 3.04", "distance_beyond_the_edge's_row_A": -3.61, "height_over_the_edge's_row_A": 2.34, "most_displaced_atom_of_the_slab": "Mg, by 0.11 Å", "adatom's_Hirshfeld_moment_muB": 0.28, "cell's_moment_muB": 0.35, "change_in_the_work_function_eV": -0.12, "atoms_around_the_adatom_A": "Mg 0.00 0.00 0.00; Mg 0.01 -1.29 -2.74; Mg -1.64 1.47 -2.10; Mg 1.64 1.46 -2.09; Mg 0.00 4.02 -1.41; Mg -3.16 -1.25 -2.59; Mg 3.17 -1.25 -2.59"}, "saddle on the terrace": {"energy_over_the_terrace_site_eV": 0.011, "nearest_neighbours_A": "1 Mg at 2.94, 1 Mg at 2.97, 1 Mg at 3.39", "distance_beyond_the_edge's_row_A": -4.16, "height_over_the_edge's_row_A": 2.32, "most_displaced_atom_of_the_slab": "Mg, by 0.20 Å", "adatom's_Hirshfeld_moment_muB": 0.27, "cell's_moment_muB": 0.31, "change_in_the_work_function_eV": -0.12, "adatom's_rough_share_of_the_motion_along_the_path": 0.96, "atoms_around_the_adatom_A": "Mg 0.00 0.00 0.00; Mg 0.95 -0.76 -2.68; Mg -0.76 2.08 -1.98; Mg -2.26 -0.71 -2.42; Mg 2.42 1.91 -1.81; Mg -0.69 -3.39 -3.08"}, "saddle of the descent by a hop": {"energy_over_the_terrace_site_eV": 0.131, "nearest_neighbours_A": "2 Mg at 3.02", "distance_beyond_the_edge's_row_A": 0.91, "height_over_the_edge's_row_A": 2.25, "most_displaced_atom_of_the_slab": "Mg, by 0.12 Å", "adatom's_Hirshfeld_moment_muB": 0.0, "change_in_the_work_function_eV": -0.19, "adatom's_rough_share_of_the_motion_along_the_path": 0.98, "atoms_around_the_adatom_A": "Mg 0.00 0.00 0.00; Mg 1.68 -0.37 -2.48; Mg -1.68 -0.37 -2.48; Mg 0.00 -3.01 -2.96; Mg 0.00 1.17 -4.62; Mg 3.18 -3.03 -2.95; Mg -3.18 -3.03 -2.95"}, "saddle of the descent by exchange": {"energy_over_the_terrace_site_eV": 0.004, "nearest_neighbours_A": "1 Mg at 2.92, 1 Mg at 2.93, 1 Mg at 3.37, 1 Mg at 3.47", "distance_beyond_the_edge's_row_A": -2.79, "height_over_the_edge's_row_A": 2.26, "most_displaced_atom_of_the_slab": "Mg, by 0.21 Å", "adatom's_Hirshfeld_moment_muB": 0.28, "cell's_moment_muB": 0.34, "change_in_the_work_function_eV": -0.12, "adatom's_rough_share_of_the_motion_along_the_path": 0.93, "atoms_around_the_adatom_A": "Mg 0.00 0.00 0.00; Mg -1.68 0.62 -2.31; Mg 1.70 0.63 -2.30; Mg 0.01 -2.04 -2.68; Mg 0.01 3.14 -1.50; Mg -3.17 -2.08 -2.73; Mg 3.19 -2.08 -2.73"}, "site at the step's foot": {"energy_over_the_terrace_site_eV": -0.725, "nearest_neighbours_A": "1 Mg at 3.00, 3 Mg at 3.08, 1 Mg at 3.09", "distance_beyond_the_edge's_row_A": 2.61, "height_over_the_edge's_row_A": -0.14, "most_displaced_atom_of_the_slab": "Mg, by 0.15 Å", "adatom's_Hirshfeld_moment_muB": 0.0, "change_in_the_work_function_eV": -0.03, "atoms_around_the_adatom_A": "Mg 0.00 0.00 0.00; Mg -0.01 -1.08 -2.80; Mg 1.56 -2.62 -0.40; Mg 1.58 1.65 -2.07; Mg -1.59 -2.61 -0.41; Mg -1.60 1.64 -2.06"}, "saddle along the step's foot": {"energy_over_the_terrace_site_eV": -0.577, "nearest_neighbours_A": "2 Mg at 2.86, 2 Mg at 3.20", "distance_beyond_the_edge's_row_A": 2.57, "height_over_the_edge's_row_A": -0.18, "most_displaced_atom_of_the_slab": "Mg, by 0.32 Å", "adatom's_Hirshfeld_moment_muB": 0.0, "change_in_the_work_function_eV": -0.05, "adatom's_rough_share_of_the_motion_along_the_path": 0.89, "atoms_around_the_adatom_A": "Mg 0.00 0.00 0.00; Mg 0.00 -2.84 -0.30; Mg 0.00 1.80 -2.22; Mg -1.56 -1.01 -2.60; Mg 1.56 -1.01 -2.60; Mg -3.14 1.60 -1.91; Mg 3.14 1.60 -1.91; Mg -3.13 -2.52 -0.37; Mg 3.14 -2.52 -0.37"}}, "clean_surface": {"work_function_eV": {"r²SCAN+rVV10": 3.8, "PBEsol": 3.73, "RPBE": 3.61}}, "free_atom": {"moment_muB": {"r²SCAN+rVV10": 0.0, "PBEsol": 0.0, "RPBE": 0.0}}, "run_times": ["r²SCAN+rVV10 relaxation of a bulk metal in the DFT code (2 atoms): 15 s on 8 vCPUs (AMD EPYC).", "r²SCAN+rVV10 relaxation of a clean slab (108 atoms): 522 s on 16 vCPUs (AMD EPYC).", "search for sites and paths on the learned potential PET-MAD-S v1.6.0 (109 atoms): 359 s on 8 vCPUs (AMD EPYC).", "r²SCAN+rVV10 single points that steer the search in the DFT code, 5 runs (109 atoms): 200 to 307 s each on 16 vCPUs (AMD EPYC, Intel Xeon).", "search for sites and paths on the learned potential PET-MAD-S v1.6.0, corrected to the DFT points so far, 7 runs (109 atoms): 209 to 530 s each on 8 vCPUs (AMD EPYC).", "r²SCAN+rVV10 points that settle a minimum, and its search for lower states, in the DFT code, 5 runs (109 atoms): 464 to 1,033 s each on 16 vCPUs (AMD EPYC, Intel Xeon).", "r²SCAN+rVV10 points that settle a saddle, and its search for lower states, in the DFT code, 6 runs (109 atoms): 479 to 1,756 s each on 16 vCPUs (AMD EPYC, Intel Xeon).", "r²SCAN+rVV10 single point of a clean slab, with the search for lower states, in the DFT code (108 atoms): 567 s on 16 vCPUs (Intel Xeon).", "r²SCAN+rVV10 states of a free atom in the DFT code (1 atoms): 36 s on 8 vCPUs (AMD EPYC).", "r²SCAN+rVV10 single points for the adatom's vibrations in the DFT code, 5 runs (109 atoms): 365 to 1,576 s each on 16 vCPUs (AMD EPYC 9755, Intel Xeon).", "PBEsol relaxation of a bulk metal in the DFT code (2 atoms): 7 s on 8 vCPUs (AMD EPYC).", "PBEsol relaxation of a clean slab, 2 runs (108 atoms): 67 to 362 s each on 16 vCPUs (AMD EPYC 9755, Intel Xeon Platinum 8488C).", "PBEsol single point of a clean slab, with the search for lower states, in the DFT code (108 atoms): 469 s on 16 vCPUs (AMD EPYC 9755).", "PBEsol states of a free atom in the DFT code (1 atoms): 6 s on 8 vCPUs (AMD EPYC).", "PBEsol points that settle a minimum, and its search for lower states, in the DFT code, 2 runs (109 atoms): 238 to 306 s each on 16 vCPUs (Intel Xeon).", "PBEsol points that settle a saddle, and its search for lower states, in the DFT code, 4 runs (109 atoms): 180 to 607 s each on 16 vCPUs (AMD EPYC, Intel Xeon).", "RPBE relaxation of a bulk metal in the DFT code (2 atoms): 7 s on 8 vCPUs (AMD EPYC).", "RPBE relaxation of a clean slab, 2 runs (108 atoms): 47 to 486 s each on 16 vCPUs (AMD EPYC 9755, Intel Xeon Platinum 8488C).", "RPBE single point of a clean slab, with the search for lower states, in the DFT code (108 atoms): 495 s on 16 vCPUs (AMD EPYC 9755).", "RPBE states of a free atom in the DFT code (1 atoms): 7 s on 8 vCPUs (AMD EPYC).", "RPBE points that settle a minimum, and its search for lower states, in the DFT code, 2 runs (109 atoms): 423 to 442 s each on 16 vCPUs (Intel Xeon).", "RPBE points that settle a saddle, and its search for lower states, in the DFT code, 4 runs (109 atoms): 305 to 549 s each on 16 vCPUs (AMD EPYC, Intel Xeon)."]}